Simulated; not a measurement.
{"material": "Pm-3m MgAu(110) on Pnnm CrB₄(101)", "family": "joints between two conductors", "design": {"substrate": "CrB4", "film": "MgAu", "fit": 1}, "method": "One abrupt interface between two stoichiometric slabs in vacuum, at 0 K, with the film strained to the substrate. Indices are on the axes of each space group's standard setting. Each crystal was relaxed beforehand in r²SCAN+rVV10 in VASP. The learned potential PET-MAD ranked its faces and endings, and with D3 chose the arrangement, and but for magnetic metals and some other magnets set the film's thinning and inner displacements and each slab's far face, which DFT holds as they are. r²SCAN+rVV10 in our DFT code (PAW, 480 eV, dipole correction) relaxed up to 6 Å on each side of the interface, and the same atoms of each slab alone, for up to three pairs of endings. The values are those of the pair with the highest work of separation less the cost of its two cuts, which is the potential's less what the bare slabs gain in DFT.", "check_against_measurements": {"summary": "The works were compared with published values for 30 pairs. The 6 pairs of solid elements, whose values rest on estimated surface energies, were 0.27 J/m² off (root mean square), but the 24 of a metal on a carbide, nitride or boride, mostly measured as liquid drops and then raised by 28% (the median by which the solid metals' calculated surface energies exceed their liquids' measured surface tensions), were 1.3 J/m² too high on average, and their differences hardly beat predicting none (1.15 against 1.26 J/m²). The work functions of 41 faces, nearly all of elements, were 0.31 eV off, and 0.11 eV too low on average. Works between other compounds, and the distance, are unchecked. About a fifth of the library was added after this comparison: most of its magnets, ordered alloys and semimetals, every crystal of over 24 atoms, and those with Pr, Nd or a noble gas.", "properties": {"work of separation": {"bar": "missed, with an error in a change of 1.18 J/m², against a bar of 0.45 and 1.44 for predicting no change", "least_change_taken_as_resolved": "1.45 J/m²"}, "contact potential": {"bar": "missed, with an error in a change of 0.41 eV, against a bar of 0.30 and 0.82 for predicting no change", "least_change_taken_as_resolved": "0.45 eV"}}}, "warnings": ["Nothing tests how far the two crystals would react in time, or whether this interface could be grown. Other faces, endings or oxygen contents can give very different values."], "substrate": {"formula": "CrB4", "space_group": "Pnnm", "lattice_lengths_A": [4.706, 5.452, 2.845], "face": "(101)", "cells_in_the_ending": 1, "outer_planes_before_relaxing": "B₄, Cr₂ at 0.5 Å, B₄ at 1.0 Å, B₄ at 2.5 Å", "on_the_relaxed_bare_face": "each element's outermost atom lies at a depth of 0.0 Å for B and 0.5 Å for Cr", "bare_work_function_eV": 5.34}, "film": {"formula": "MgAu", "space_group": "Pm-3m", "lattice_lengths_A": [3.253, 3.253, 3.253], "face": "(110)", "cells_in_the_ending": 1, "outer_planes_before_relaxing": "MgAu, MgAu at 2.3 Å", "on_the_relaxed_bare_face": "each element's outermost atom lies at a depth of 0.0 Å for Mg and 0.2 Å for Au", "note": "The lattice lengths are the unstrained crystal's, and the bare levels the strained film's.", "bare_work_function_eV": 4.16}, "fit": "6 cells of MgAu(110) on 3 of CrB₄(101), with [1-11] along [10-1], in 89.9 Å² and 210 atoms; the film is strained by +2.6% and −2.4% in the plane and −0.2% along its normal", "values": {"work_of_separation_J_per_m2": 2.21, "shortest_distance_across_A": 2.23, "contact_potential_eV": -1.18}, "standard_errors": {}, "definitions": {"work_of_separation_J_per_m2": "The energy to part the interface into two relaxed slabs, with the film still strained.", "shortest_distance_across_A": "The shortest distance between an atom of the substrate and one of the film.", "contact_potential_eV": "The film's work function less the substrate's, on the bare faces that join."}, "search": ["the learned potential PET-MAD, with D3's dispersion, relaxed 32 placings, and has a work of separation of 2.59 J/m² for this one", "CrB₄ ends, before relaxing and in one cell of its face, in B₄, Cr₂ at 0.5 Å, B₄ at 1.0 Å, B₄ at 2.5 Å", "MgAu ends, before relaxing and in one cell of its face, in MgAu, MgAu at 2.3 Å"], "other_endings": [], "bonding": "shortest distance across 2.23 Å (Au–B, the film's atom first); contacts within 1.17 times their covalent radii and 0.7 Å of both atoms' shortest: Au–B 7.8 per nm² at 2.23–2.57 Å, Mg–B 7.8 per nm² at 2.35–2.52 Å, Au–Cr 4.4 per nm² at 2.88–3.00 Å, Mg–Cr 5.6 per nm² at 2.94–3.07 Å", "structure": {"cell_A": [[0.0, 5.499, 0.0], [-16.355, 0.0, 0.0], [0.0, 0.0, 35.84]], "symbols": "B B B B Cr Cr B B B B B B B B Cr Cr B B B B B B B B Cr Cr B B B B B B B B Cr Cr B B B B B B B B Cr Cr B B B B B B B B Cr Cr B B B B B B B B Cr Cr B B B B B B B B Cr Cr B B B B B B B B Cr Cr B B B B B B B B Cr Cr B B B B B B B B Cr Cr B B B B B B B B Cr Cr B B B B B B B B Cr Cr B B B B B B B B Cr Cr B B B B B B B B Cr Cr B B B B Mg Au Mg Au Mg Au Mg Au Mg Au Mg Au Mg Au Mg Au Mg Au Mg Au Mg Au Mg Au Mg Au Mg Au Mg Au Mg Au Mg Au Mg Au Mg Au Mg Au Mg Au Mg Au Mg Au Mg Au Mg Au Mg Au Mg Au Mg Au Mg Au Mg Au", "substrate_atoms": 150, "positions_from_the_learned_potential_A": [[-7.23, 4.88, 7.03], [-6.39, 2.12, 7.02], [-8.85, 5.13, 7.19], [-10.22, 2.38, 7.19], [-10.9, 0.33, 7.5], [-8.17, 3.08, 7.5], [-7.45, 0.98, 7.71], [-6.18, 3.73, 7.71], [-9.15, 1.25, 7.87], [-9.93, 4.0, 7.87], [-7.19, 3.46, 9.27], [-6.44, 0.71, 9.27], [-8.88, 3.75, 9.45], [-10.2, 1.0, 9.44], [-10.9, 4.41, 9.86], [-8.18, 1.66, 9.86], [-7.47, 5.05, 10.24], [-6.16, 2.3, 10.24], [-9.16, 5.32, 10.39], [-9.92, 2.57, 10.39], [-7.2, 2.04, 11.71], [-6.43, 4.79, 11.71], [-8.89, 2.29, 11.86], [-10.19, 5.04, 11.86], [-10.9, 2.94, 12.26], [-8.18, 0.19, 12.26], [-7.46, 3.6, 12.65], [-6.17, 0.85, 12.65], [-9.16, 3.85, 12.81], [-9.92, 1.1, 12.81], [-7.2, 0.55, 14.13], [-6.44, 3.3, 14.13], [-8.9, 0.81, 14.29], [-10.18, 3.57, 14.29], [-10.9, 1.47, 14.67], [-8.18, 4.22, 14.67], [-7.47, 2.12, 15.07], [-6.18, 4.88, 15.08], [-9.17, 2.4, 15.23], [-9.91, 5.15, 15.26], [-7.2, 4.61, 16.58], [-6.46, 1.83, 16.58], [-8.9, 4.88, 16.82], [-10.2, 2.12, 16.74], [-10.92, 0.02, 17.09], [-8.17, 2.78, 17.07], [-7.48, 0.68, 17.48], [-6.15, 3.43, 17.3], [-9.16, 1.0, 17.58], [-9.96, 3.7, 17.54], [-1.78, 4.88, 7.03], [-0.94, 2.12, 7.02], [-3.4, 5.13, 7.19], [-4.77, 2.38, 7.19], [-5.45, 0.33, 7.5], [-2.72, 3.08, 7.5], [-2.0, 0.98, 7.71], [-0.72, 3.73, 7.71], [-3.7, 1.25, 7.87], [-4.48, 4.0, 7.87], [-1.74, 3.46, 9.27], [-0.99, 0.71, 9.27], [-3.43, 3.75, 9.45], [-4.74, 1.0, 9.44], [-5.45, 4.41, 9.86], [-2.72, 1.66, 9.86], [-2.01, 5.05, 10.24], [-0.71, 2.3, 10.24], [-3.71, 5.32, 10.39], [-4.47, 2.57, 10.39], [-1.74, 2.04, 11.71], [-0.98, 4.79, 11.71], [-3.44, 2.29, 11.86], [-4.73, 5.04, 11.86], [-5.45, 2.94, 12.26], [-2.73, 0.19, 12.26], [-2.01, 3.6, 12.65], [-0.72, 0.85, 12.65], [-3.71, 3.85, 12.81], [-4.47, 1.1, 12.81], [-1.75, 0.56, 14.14], [-0.98, 3.31, 14.14], [-3.45, 0.8, 14.29], [-4.73, 3.54, 14.28], [-5.45, 1.46, 14.66], [-2.73, 4.21, 14.69], [-2.0, 2.14, 15.08], [-0.73, 4.89, 15.1], [-3.71, 2.38, 15.25], [-4.47, 5.13, 15.23], [-1.74, 4.61, 16.65], [-0.96, 1.87, 16.57], [-3.48, 4.81, 16.73], [-4.75, 2.12, 16.75], [-5.44, 0.02, 17.09], [-2.72, 2.77, 17.1], [-1.99, 0.75, 17.44], [-0.66, 3.43, 17.43], [-3.65, 0.93, 17.37], [-4.53, 3.68, 17.65], [-12.68, 4.88, 7.03], [-11.84, 2.12, 7.02], [-14.3, 5.13, 7.19], [-15.67, 2.38, 7.19], [-16.35, 0.33, 7.5], [-13.62, 3.08, 7.5], [-12.9, 0.98, 7.71], [-11.63, 3.73, 7.71], [-14.6, 1.25, 7.87], [-15.38, 4.0, 7.87], [-12.64, 3.46, 9.27], [-11.89, 0.71, 9.27], [-14.33, 3.75, 9.45], [-15.65, 1.0, 9.44], [-0.0, 4.41, 9.86], [-13.63, 1.66, 9.86], [-12.92, 5.05, 10.24], [-11.62, 2.3, 10.24], [-14.61, 5.32, 10.39], [-15.37, 2.57, 10.39], [-12.65, 2.04, 11.71], [-11.89, 4.79, 11.71], [-14.35, 2.29, 11.86], [-15.64, 5.04, 11.86], [0.0, 2.94, 12.26], [-13.63, 0.19, 12.26], [-12.91, 3.6, 12.65], [-11.62, 0.85, 12.65], [-14.61, 3.85, 12.81], [-15.37, 1.1, 12.81], [-12.65, 0.56, 14.13], [-11.89, 3.31, 14.13], [-14.35, 0.81, 14.28], [-15.63, 3.56, 14.29], [-0.0, 1.47, 14.67], [-13.63, 4.22, 14.66], [-12.92, 2.13, 15.07], [-11.61, 4.88, 15.06], [-14.62, 2.4, 15.25], [-15.38, 5.15, 15.24], [-12.65, 4.61, 16.54], [-11.9, 1.86, 16.57], [-14.33, 4.92, 16.73], [-15.62, 2.13, 16.76], [-16.35, 0.05, 17.07], [-13.62, 2.81, 17.07], [-12.96, 0.69, 17.3], [-11.61, 3.45, 17.37], [-14.57, 0.99, 17.7], [-15.37, 3.76, 17.51], [-1.31, 4.87, 28.82], [-1.31, 2.12, 28.64], [-16.3, 1.2, 26.45], [-2.68, 0.29, 26.46], [-1.31, 4.87, 24.17], [-1.31, 2.12, 24.17], [-16.34, 1.2, 21.93], [-2.65, 0.19, 21.79], [-1.39, 4.68, 19.45], [-1.32, 1.96, 19.55], [-4.04, 1.2, 28.82], [-4.04, 3.95, 28.64], [-2.68, 3.04, 26.45], [-5.4, 2.12, 26.46], [-4.04, 1.21, 24.17], [-4.04, 3.96, 24.17], [-2.64, 2.94, 21.91], [-5.45, 2.14, 21.88], [-4.09, 1.24, 19.63], [-4.02, 3.94, 19.81], [-9.49, 4.87, 28.82], [-9.49, 2.12, 28.64], [-8.13, 1.2, 26.45], [-10.86, 0.29, 26.46], [-9.49, 4.87, 24.17], [-9.49, 2.12, 24.17], [-8.17, 1.27, 21.92], [-10.92, 0.31, 21.78], [-9.42, 5.02, 19.56], [-9.36, 2.29, 19.62], [-6.77, 3.04, 28.82], [-6.77, 0.28, 28.64], [-5.4, 4.87, 26.45], [-8.13, 3.96, 26.46], [-6.76, 3.04, 24.17], [-6.76, 0.29, 24.17], [-5.4, 4.91, 21.94], [-8.12, 4.05, 21.85], [-6.72, 3.19, 19.6], [-6.75, 0.43, 19.68], [-12.22, 1.2, 28.82], [-12.22, 3.95, 28.64], [-10.85, 3.04, 26.45], [-13.58, 2.12, 26.46], [-12.21, 1.21, 24.17], [-12.21, 3.96, 24.17], [-10.85, 3.06, 21.87], [-13.56, 2.02, 21.93], [-12.25, 1.24, 19.52], [-12.11, 3.94, 19.54], [-14.94, 3.04, 28.82], [-14.94, 0.28, 28.64], [-13.58, 4.87, 26.45], [-16.31, 3.96, 26.46], [-14.94, 3.04, 24.17], [-14.94, 0.29, 24.17], [-13.57, 4.79, 21.84], [-16.32, 3.95, 21.83], [-14.87, 2.89, 19.68], [-15.19, 0.17, 19.73]], "relaxed_positions_A": [[-7.23, 4.88, 7.03], [-6.39, 2.12, 7.02], [-8.85, 5.13, 7.19], [-10.22, 2.38, 7.19], [-10.9, 0.33, 7.5], [-8.17, 3.08, 7.5], [-7.45, 0.98, 7.71], [-6.18, 3.73, 7.71], [-9.15, 1.25, 7.87], [-9.93, 4.0, 7.87], [-7.19, 3.46, 9.27], [-6.44, 0.71, 9.27], [-8.88, 3.75, 9.45], [-10.2, 1.0, 9.44], [-10.9, 4.41, 9.86], [-8.18, 1.66, 9.86], [-7.47, 5.05, 10.24], [-6.16, 2.3, 10.24], [-9.16, 5.32, 10.39], [-9.92, 2.57, 10.39], [-7.2, 2.04, 11.71], [-6.43, 4.79, 11.71], [-8.89, 2.29, 11.86], [-10.19, 5.04, 11.86], [-10.9, 2.94, 12.26], [-8.18, 0.19, 12.26], [-7.46, 3.6, 12.65], [-6.17, 0.85, 12.65], [-9.16, 3.85, 12.81], [-9.92, 1.1, 12.81], [-7.2, 0.56, 14.14], [-6.44, 3.31, 14.14], [-8.89, 0.82, 14.29], [-10.19, 3.57, 14.29], [-10.9, 1.47, 14.69], [-8.18, 4.22, 14.69], [-7.46, 2.12, 15.08], [-6.17, 4.88, 15.08], [-9.16, 2.39, 15.23], [-9.91, 5.15, 15.26], [-7.21, 4.6, 16.62], [-6.45, 1.81, 16.61], [-8.9, 4.84, 16.81], [-10.18, 2.08, 16.73], [-10.92, 0.01, 17.08], [-8.17, 2.76, 17.06], [-7.48, 0.66, 17.5], [-6.13, 3.42, 17.3], [-9.15, 0.98, 17.65], [-9.95, 3.66, 17.58], [-1.78, 4.88, 7.03], [-0.94, 2.12, 7.02], [-3.4, 5.13, 7.19], [-4.77, 2.38, 7.19], [-5.45, 0.33, 7.5], [-2.72, 3.08, 7.5], [-2.0, 0.98, 7.71], [-0.72, 3.73, 7.71], [-3.7, 1.25, 7.87], [-4.48, 4.0, 7.87], [-1.74, 3.46, 9.27], [-0.99, 0.71, 9.27], [-3.43, 3.75, 9.45], [-4.74, 1.0, 9.44], [-5.45, 4.41, 9.86], [-2.72, 1.66, 9.86], [-2.01, 5.05, 10.24], [-0.71, 2.3, 10.24], [-3.71, 5.32, 10.39], [-4.47, 2.57, 10.39], [-1.74, 2.04, 11.71], [-0.98, 4.79, 11.71], [-3.44, 2.29, 11.86], [-4.73, 5.04, 11.86], [-5.45, 2.94, 12.26], [-2.73, 0.19, 12.26], [-2.01, 3.6, 12.65], [-0.72, 0.85, 12.65], [-3.71, 3.85, 12.81], [-4.47, 1.1, 12.81], [-1.75, 0.56, 14.15], [-0.98, 3.32, 14.15], [-3.45, 0.8, 14.29], [-4.73, 3.55, 14.29], [-5.45, 1.47, 14.68], [-2.73, 4.21, 14.69], [-2.0, 2.14, 15.08], [-0.73, 4.89, 15.1], [-3.7, 2.38, 15.24], [-4.47, 5.13, 15.23], [-1.75, 4.6, 16.68], [-0.96, 1.85, 16.6], [-3.47, 4.78, 16.75], [-4.75, 2.1, 16.77], [-5.44, 0.01, 17.08], [-2.72, 2.75, 17.09], [-1.98, 0.74, 17.49], [-0.66, 3.41, 17.44], [-3.64, 0.92, 17.4], [-4.51, 3.67, 17.67], [-12.68, 4.88, 7.03], [-11.84, 2.12, 7.02], [-14.3, 5.13, 7.19], [-15.67, 2.38, 7.19], [-16.35, 0.33, 7.5], [-13.62, 3.08, 7.5], [-12.9, 0.98, 7.71], [-11.63, 3.73, 7.71], [-14.6, 1.25, 7.87], [-15.38, 4.0, 7.87], [-12.64, 3.46, 9.27], [-11.89, 0.71, 9.27], [-14.33, 3.75, 9.45], [-15.65, 1.0, 9.44], [-0.0, 4.41, 9.86], [-13.63, 1.66, 9.86], [-12.92, 5.05, 10.24], [-11.62, 2.3, 10.24], [-14.61, 5.32, 10.39], [-15.37, 2.57, 10.39], [-12.65, 2.04, 11.71], [-11.89, 4.79, 11.71], [-14.35, 2.29, 11.86], [-15.64, 5.04, 11.86], [0.0, 2.94, 12.26], [-13.63, 0.19, 12.26], [-12.91, 3.6, 12.65], [-11.62, 0.85, 12.65], [-14.61, 3.85, 12.81], [-15.37, 1.1, 12.81], [-12.65, 0.57, 14.14], [-11.88, 3.31, 14.14], [-14.35, 0.82, 14.29], [-15.63, 3.56, 14.29], [0.0, 1.47, 14.69], [-13.63, 4.22, 14.68], [-12.92, 2.13, 15.08], [-11.61, 4.88, 15.07], [-14.62, 2.4, 15.24], [-15.37, 5.15, 15.24], [-12.65, 4.59, 16.58], [-11.87, 1.85, 16.62], [-14.33, 4.88, 16.75], [-15.61, 2.09, 16.77], [-16.35, 0.03, 17.08], [-13.62, 2.78, 17.08], [-12.96, 0.68, 17.32], [-11.62, 3.45, 17.43], [-14.58, 0.97, 17.7], [-15.38, 3.73, 17.54], [-1.35, 4.86, 28.88], [-1.35, 2.11, 28.7], [-16.34, 1.19, 26.52], [-2.72, 0.28, 26.52], [-1.35, 4.86, 24.24], [-1.35, 2.11, 24.24], [-16.37, 1.18, 21.97], [-2.68, 0.15, 21.83], [-1.38, 4.65, 19.51], [-1.35, 1.92, 19.6], [-4.08, 1.19, 28.88], [-4.08, 3.94, 28.7], [-2.71, 3.03, 26.52], [-5.44, 2.11, 26.52], [-4.07, 1.2, 24.24], [-4.07, 3.95, 24.24], [-2.66, 2.91, 21.97], [-5.5, 2.17, 21.9], [-4.12, 1.19, 19.68], [-4.03, 3.9, 19.83], [-9.53, 4.86, 28.88], [-9.53, 2.11, 28.7], [-8.16, 1.19, 26.52], [-10.89, 0.28, 26.52], [-9.52, 4.86, 24.24], [-9.52, 2.11, 24.24], [-8.2, 1.26, 21.99], [-10.94, 0.3, 21.89], [-9.52, 5.0, 19.66], [-9.33, 2.27, 19.65], [-6.8, 3.03, 28.88], [-6.8, 0.27, 28.7], [-5.44, 4.86, 26.52], [-8.17, 3.94, 26.52], [-6.8, 3.03, 24.24], [-6.8, 0.28, 24.24], [-5.43, 4.93, 21.99], [-8.15, 4.03, 21.9], [-6.74, 3.28, 19.62], [-6.81, 0.51, 19.71], [-12.25, 1.19, 28.88], [-12.25, 3.94, 28.7], [-10.89, 3.03, 26.52], [-13.62, 2.11, 26.52], [-12.25, 1.2, 24.24], [-12.25, 3.95, 24.24], [-10.88, 3.05, 21.9], [-13.59, 2.07, 21.99], [-12.23, 1.22, 19.58], [-12.21, 3.92, 19.58], [-14.98, 3.03, 28.88], [-14.98, 0.27, 28.7], [-13.62, 4.86, 26.52], [-16.34, 3.94, 26.52], [-14.98, 3.03, 24.24], [-14.98, 0.28, 24.24], [-13.61, 4.83, 21.89], [-16.33, 3.93, 21.9], [-14.9, 2.91, 19.73], [-15.17, 0.2, 19.74]], "largest_force_eV_per_A": 0.071}, "run_times": ["structure search with the learned potential PET-MAD and D3 (210 atoms): 508 s on 16 vCPUs (AMD EPYC).", "r²SCAN+rVV10 relaxation of a slab in our DFT code, 3 runs (60 to 210 atoms): 34 to 969 s each on 16 vCPUs (AMD EPYC, Intel Xeon).", "r²SCAN+rVV10 single point of a slab in our DFT code, 3 runs (60 to 210 atoms): 49 to 358 s each on 16 vCPUs (AMD EPYC)."]}